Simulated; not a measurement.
{"title": "Diffusion of Rh through hexagonal NbN, by N vacancies", "series": ["Guests in hexagonal NbN, on the N site", "Rh in conducting nitrides, on a non-metal's site"], "method": "Plane-wave PAW DFT in our DFT code, in a neutral periodic cell of the ideal crystal, of fixed size, at 0 K, with no zero-point energy or spin–orbit coupling. The learned potentials PET-MAD-S 1.6 and PET-OMat-S 1.0 proposed starting structures, and give none of the values. r²SCAN relaxed them with quicker settings: a 2×2×2 k-mesh, a smearing of 0.2 eV, coarser grids, larger cores for a host's late metals, and plane waves that fade out around 390 eV. r²SCAN's energies are single points at those structures, on a 6×6×6 mesh (interpolated from a coarser one) with that cutoff at 510 eV and a search for lower electronic and magnetic states, and are extrapolated from a smearing of 0.1 eV to none. PBEsol, RPBE and optB86b-vdW gave single points on the coarse mesh, with spin only where r²SCAN has moments and with those structures stretched to each one's own lattice, and take r²SCAN's correction for the mesh.", "search": "As the barrier was high, each potential led a search of its own. In the one that is kept, the potential found 8 forms and tried 38 paths between them. Over both, r²SCAN made 30 relaxations, screened the saddles that could matter by single points, and made 37 climbing-image elastic bands, from bent starts. No saddle's vibrations were calculated. The search allows one vacancy, within 5.2 Å of the guest, and at most one host atom on a wrong site, so it leaves out clusters of vacancies. This is diffusion through the perfect lattice, while in a real film grain boundaries are often much faster.", "definitions": "The migration barrier is the highest saddle of the lowest path found on which the guest can travel without end, over the defect's lowest form. The pair has to travel as a whole, so the vacancy must also get round the guest, or leave it and come back. A binding energy is positive where the two attract. The activation energies are the highest saddle over the lone guest on its site, with and without the cost of making the vacancy, and hold at low temperature while few guests are paired. But where a vacancy costs less than the binding energy, most guests on these sites are paired in equilibrium, so the one with equilibrium vacancies counts from the pair, and equals the migration barrier. Clusters aren't allowed for. A guest that prefers another sort of site has to pay that difference too. A removed host atom goes to a reservoir at either of two limits. Each is where the host meets that pure element (body-centred cubic Nb; N₂ gas) or, if that comes first, where the other element's vacancies cost nothing. Each method has its own limits, which are named as in r²SCAN. These are outer bounds, which ignore antisites, the host's other compounds and any that the guest would form. A relaxation volume is by how much the defect would swell the crystal at a fixed shape (which the bulk modulus also assumes), and directions are on the conventional cell's three axes.", "known_errors": "Against measurements, the main method's activation energies with equilibrium vacancies, taken at a pure element's chemical potential or midway between the two and not at these records' narrower limits, were 51% off on average (2.25 eV, and at worst 101% too high, for Mo in MoSi₂) for 10 cases in TiC, ZrC, NbC, NiAl, MoSi₂, TiSi₂, CoSi₂ and TiN, and 9 were too high. That misses our mark for the values. The other functionals erred alike. The cell's size and the search's limits explain a part. The rest, which wasn't tested, is probably that real samples are off stoichiometry, and diffuse by clusters of defects or along boundaries. So diffusion in a real film may be many decades faster. The barrier wasn't checked apart from the other terms. In tests, a final mesh 1.6 times as dense moved 9 barriers by 0.01 eV on average (0.4% of their size, and 0.03 eV at most), and 21 vacancies' formation energies by 0.03 eV on average (1.4% of their size, and 0.13 eV at most). Cells of twice the size moved 14 barriers by 0.09 eV on average (3.0% of their size, and 0.39 eV at most), and 12 vacancies' formation energies by 0.07 eV on average (2.3% of their size, and 0.29 eV at most). VASP in our DFT code's place moved 7 barriers by 0.01 eV on average (0.3% of their size, and 0.02 eV at most), and 4 vacancies' formation energies by 0.01 eV on average (0.3% of their size, and 0.02 eV at most). The search can miss a lower path or form. Of 53 routes that a test searched again, twice as hard and with other potentials, 4 ended with a saddle or a resting form over 0.1 eV lower, and 2 with one that much higher, by up to 23% of the barrier. Binding energies are less sure in proportion. The denser mesh moved 7 of them by 0.03 eV on average (9% of their size, and 0.06 eV at most), and the larger cells moved 10 by 0.04 eV (10%, and 0.14 eV at most).", "doubts": ["Some of these results are doubtful; see the notes after them."], "host": {"name": "hexagonal NbN", "structure": "WC type", "space_group": "P-6m2 (187)", "r²SCAN lattice constants, Å": [2.953, 2.953, 2.876], "r²SCAN bulk modulus, GPa": 332, "supercell": "128 sites, at least 11.5 Å from their images", "formation energy, eV per atom": {"r²SCAN": -1.33, "PBEsol": -1.33, "RPBE": -0.95, "optB86b-vdW": -1.34}, "r²SCAN mean Bader charges, e": {"Nb": 1.59, "N": -1.59}, "r²SCAN chemical potentials, in eV from the pure elements'": {"Nb-rich": {"Nb": 0.0, "N": -2.66}, "N-rich": {"Nb": -2.66, "N": 0.0}}}, "values": {"migration barrier, eV": {"r²SCAN": 3.53, "PBEsol": 3.17, "RPBE": 3.05, "optB86b-vdW": 3.2}, "vacancy's formation energy, eV": {"against pure N": {"r²SCAN": 4.62, "PBEsol": 4.64, "RPBE": 3.73, "optB86b-vdW": 4.63}, "Nb-rich": {"r²SCAN": 1.96, "PBEsol": 1.97, "RPBE": 1.82, "optB86b-vdW": 1.96}, "N-rich": {"r²SCAN": 4.62, "PBEsol": 4.64, "RPBE": 3.73, "optB86b-vdW": 4.63}}, "activation energy with equilibrium vacancies, eV": {"Nb-rich": {"r²SCAN": 4.55, "PBEsol": 4.26, "RPBE": 4.01, "optB86b-vdW": 4.32}, "N-rich": {"r²SCAN": 7.21, "PBEsol": 6.92, "RPBE": 5.92, "optB86b-vdW": 6.99}}, "binding energy of the lowest pair, eV": {"r²SCAN": 0.93, "PBEsol": 0.88, "RPBE": 0.85, "optB86b-vdW": 0.84}, "activation energy at a fixed concentration of vacancies, eV": {"r²SCAN": 2.59, "PBEsol": 2.28, "RPBE": 2.19, "optB86b-vdW": 2.36}, "r²SCAN binding energy of a pair 5.11 Å apart, partly with the quicker settings, eV": 0.1, "the path's highest hop that moves the guest": {"in which": "the guest moves 1.14 Å", "its top over the lowest pair, eV": {"r²SCAN": 0.68, "PBEsol": 0.72, "RPBE": 0.61, "optB86b-vdW": 0.7}}, "directions": "That barrier is for travel within the (0 0 1) plane or any equivalent. A vacancy that goes further than 5.2 Å from the guest wasn't tried, and might open more directions at that barrier.", "migration barrier in all three dimensions (an upper bound), eV": {"r²SCAN": 4.5, "PBEsol": 4.27, "RPBE": 3.88, "optB86b-vdW": 4.21}, "agreement": "r²SCAN, PBEsol, RPBE and optB86b-vdW put the migration barrier from 3.05 to 3.53 eV, a spread of 14% of r²SCAN's value."}, "rates": {"about": "Each is log₁₀ of a rate in s⁻¹, as ν exp(−E/kT) with that functional's energy. ν is 11 THz, the frequency in a sine-shaped well of the limiting hop's r²SCAN height, length and mass. That leaves out the entropy and the number of equivalent hops, which can add two or more decades, and an error of 0.1 eV is 0.75 decades at 400 °C.", "one pair's passages over the highest saddle": {"100 °C": {"r²SCAN": -34.6, "PBEsol": -29.7, "RPBE": -28.1, "optB86b-vdW": -30.2}, "400 °C": {"r²SCAN": -13.4, "PBEsol": -10.7, "RPBE": -9.8, "optB86b-vdW": -10.9}, "800 °C": {"r²SCAN": -3.5, "PBEsol": -1.8, "RPBE": -1.3, "optB86b-vdW": -2.0}}}, "the lowest form, in r²SCAN": {"form": "The guest lies off the sites, 1.0 Å from the nearest. Empty sites: N (1.0 Å from the guest), N (2.1 Å from the guest).", "guest's nearest atoms' distances, Å": {"N": [2.26], "Nb": [2.27, 2.27, 2.35, 2.35, 2.84, 2.84]}, "guest's Bader charge, e": -1.39, "guest's Bader volume, Å³": 17.8, "guest's moment, μB": 0.0, "relaxation volume, Å³": 15.2, "atoms around the guest (x y z from it, Å)": "N 0.58 -2.18 0.00; Nb 0.62 1.48 -1.60; Nb 0.62 1.48 1.60; Nb -0.99 -1.44 -1.58; Nb -0.99 -1.44 1.58; Nb 2.08 -1.30 -1.44; Nb 2.08 -1.30 1.44; Nb -2.34 1.26 -1.46; Nb -2.34 1.26 1.46; N 0.59 3.05 0.00; N -0.92 0.44 -2.94; N -0.92 0.44 2.94; N -2.39 -2.18 0.00"}, "the highest saddle, in r²SCAN": {"on a hop in which": "an atom of N moves 3.11 Å", "that atom's nearest atoms' distances, Å": {"Nb": [2.05, 2.06, 2.17, 2.24], "Rh": [2.15]}, "guest's nearest atoms' distances, Å": {"N": [2.15, 2.63], "Nb": [2.28, 2.35, 2.37, 2.5, 2.51, 2.62]}, "guest's Bader charge, e": -0.83, "guest's Bader volume, Å³": 14.9, "guest's moment, μB": 0.0, "relaxation volume, Å³": 17.2, "atoms around the guest (x y z from it, Å)": "N 1.96 -0.82 0.33; Nb -1.79 0.77 -1.19; Nb 1.92 0.82 -1.08; Nb -0.10 -2.06 -1.18; Nb 1.49 0.75 1.86; Nb -1.60 0.74 1.80; Nb -0.07 -1.90 1.81; N -0.11 -0.20 -2.62; N 1.50 2.45 0.38; N -1.60 2.44 0.35; N -3.09 -0.13 0.33; N -1.53 -2.75 0.32; N -0.06 -0.15 3.23; Nb -0.05 3.22 -1.08"}, "path": {"about": "Energies here are r²SCAN's with the quicker settings, over form A, which is the lowest with the final ones. These hops can be repeated without end, and each round advances the guest by 2.56 Å along [1 -1 0] on average.", "forms": {"A": {"energy, eV": 0.0, "form": "The guest lies off the sites, 1.0 Å from the nearest. Empty sites: N (1.0 Å from the guest), N (2.1 Å from the guest)."}, "B": {"energy, eV": 0.27, "form": "The guest is on a site of N, 0.15 Å from its centre. Empty site: N (2.8 Å from the guest)."}}, "hops": [{"from": "A", "to": "A", "in which": "the guest moves 1.14 Å", "top, eV": 0.6}, {"from": "A", "to": "B", "in which": "the guest moves 0.86 Å", "top, eV": 0.31}, {"from": "B", "to": "B", "in which": "an atom of N moves 3.11 Å", "top, eV": 3.48}, {"from": "B", "to": "B", "in which": "an atom of N moves 2.93 Å", "top, eV": 3.05}, {"from": "B", "to": "A", "in which": "the guest moves 0.86 Å", "top, eV": 0.31}]}, "notes_on_the_results": {"doubts": ["A host atom's hop limits the path, and atoms can take wrong sites well under its top. Cycles with two host atoms on wrong sites weren't tried, so the barrier is an upper bound."]}, "run_times": ["r²SCAN relaxation of the perfect supercell, in our DFT code (128 atoms): 78 s on 16 vCPUs (AMD EPYC).", "r²SCAN single points at the full cutoff, on the fine mesh with a search for lower electronic states, and on the coarse mesh, in our DFT code, 2 runs (127 to 128 atoms): 504 to 542 s each on 16 vCPUs (AMD EPYC).", "single points in PBEsol, RPBE, optB86b-vdW, in our DFT code, 2 runs (127 to 128 atoms): 111 to 119 s each on 8 vCPUs (AMD EPYC).", "relaxations of a reference crystal or molecule in each functional, in our DFT code, 8 runs (1 to 2 atoms): 7 to 19 s each on 8 vCPUs (AMD EPYC).", "a search for forms and paths with the learned potential PET-OMat-S 1.0, which only proposes structures (127 atoms): 688 s on 8 vCPUs (Intel Xeon).", "a stretch of the search for the lowest path, which is many r²SCAN relaxations and elastic bands, in our DFT code, 2 runs (127 atoms): 329 to 795 s each on one H100.", "a search for forms and paths with the learned potential PET-MAD-S 1.6, which only proposes structures (127 atoms): 868 s on 8 vCPUs (AMD EPYC).", "r²SCAN single points at the full cutoff, on the fine mesh with a search for lower electronic states, and on the coarse mesh, in our DFT code, 6 runs (127 to 128 atoms): 36 to 65 s each on one H100.", "single points in PBEsol, RPBE, optB86b-vdW, in our DFT code, 2 runs (127 to 128 atoms): 12 to 63 s each on one H100.", "a search for single sites' forms with the learned potential PET-OMat-S 1.0, which only proposes structures, 2 runs (127 to 128 atoms): 49 to 200 s each on 4 vCPUs (Intel Xeon).", "r²SCAN relaxations of one site, in our DFT code, 2 runs (127 to 128 atoms): 66 to 209 s each on 8 vCPUs (AMD EPYC, Intel Xeon 6975P-C)."]}